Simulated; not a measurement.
{"formula": "Rh5Pt6In", "space_group": "Cmmm", "property": "magnetocrystalline anisotropy and orbital moments", "method": {"name": "r²SCAN with spin–orbit coupling, in the projected form, by second variation, summed by tetrahedra, without the spins' canting", "program": "dft", "known_error": "On 20 ferromagnetic metals in our tests, given their measured structures and orders, it had the measured easy direction for 16 and the anisotropy constant within a factor of two for 10, but another order can reverse its sign. r²SCAN has no unique form for spins that can tilt. On 60 random magnets with small cells, in the DFT code but with smearing, older PAW data and coarser k-meshes, the spin–orbit part in its multicollinear form, which we trust less, differed from the projected form's by a median of 21%, and had the other sign for 6."}, "notes": ["With so heavy an element, second variation can be a third off a self-consistent result.", "The anisotropy is for 0 K, and includes the dipolar energy. We haven't tested the orbital moments against measurements.", "An element's sites are numbered as they come in the structure.", "The remaining notes are on the crystal's structure and ground state.", "The magnetic orders were compared without spin–orbit coupling, which is strong on Rh, and can change which is lowest.", "r²SCAN can give a metal moments that are too large, or that the real one lacks, and can choose the wrong order."], "caution": "Some of these results are doubtful; see the notes after them.", "values": {"anisotropy_constant_MJ_per_m3": 0.3, "anisotropy_energy_meV_per_magnetic_atom": 0.067, "easy_axis": "c", "hard_axis": "a", "direction_is_clear_of_the_k_point_error": false, "spin_magnetisation_T": 0.36, "orbital_moments_μB": {"spins along c": {"Rh1": 0.072, "Rh2": 0.049, "Rh3": 0.056, "Pt1": 0.07, "Pt2": 0.063, "In": -0.001}, "spins along b": {"Rh1": 0.055, "Rh2": 0.051, "Rh3": 0.028, "Pt1": 0.077, "Pt2": 0.059, "In": -0.002}}}, "structure": {"cell": {"a": 3.901, "b": 11.698, "c": 7.909}, "sites": [["Rh", "2a", 0, 0, 0], ["Rh", "4i", 0, 0.3334, 0], ["Rh", "4j", 0, 0.3301, 0.5], ["Pt", "4l", 0, 0.5, 0.2413], ["Pt", "8n", 0, 0.1684, 0.2472], ["In", "2d", 0, 0, 0.5]], "relaxed_in": "r²SCAN", "starting_structure": "a calculated one from the Alexandria database"}, "ground_state": {"method": "r²SCAN", "program": "dft", "energy_above_hull_meV_per_atom": 44, "magnetic_order": "ferromagnetic", "kind_of_order_is_decided_in_this_method": false}, "notes_on_the_results": {"notes": ["Spin–orbit coupling is added to the collinear state by second variation. In r²SCAN the spin moments within atomic spheres are Rh1 1.08, Rh2 0.79, Rh3 0.57, Pt1 0.33, Pt2 0.32 μB. The magnetic atoms are taken to be those of Rh1, Rh2 and Rh3.", "The easiest direction comes out as c. Spins along b cost 0.067 meV per magnetic atom more, and along a, the hardest, 1.420. The barrier between the first two is K = 0.30 MJ/m³, to within about 0.18 from the k-points and how they are summed. K is too near its error, so which direction is easier isn't settled.", "In meV per magnetic atom, the energy along b less that along c is made of +0.150 from spin–orbit coupling in second variation with smearing, −0.082 from removing the smearing and −0.002 from the dipolar fields between the atoms (without a sample's shape). Half the change in each element's spin–orbit energy is Rh −0.179, Pt +0.427, In −0.013. That splits what two elements cause together equally between them, and would add up to the first part if second order were exact. Here the shares add up to +0.235, which is far from it, so they are at best a rough guide to which element causes the anisotropy.", "Orbital moments are means over a site's atoms, projected on orthogonalised (Löwdin) atomic orbitals, in second variation, and positive where parallel to the atom's spin.", "The anisotropy field 2|K|/M would be 2.10 T and the hardness 1.72, but no field, magnetic hardness or energy product is given as a value, since K's sign isn't settled.", "The dipolar part is summed over the spin density of the run without spin–orbit coupling. It leaves out each atom's field on itself, taking an atom to be all the points that lie nearest to it.", "In its projected form, r²SCAN sees the spin density only along the direction that is being tested, so a tilt of the spins away from that direction has no exchange field. Symmetry lets the spins cant when they lie along some of these directions. The projected form leaves out the energy of that canting, which can exceed the whole anisotropy, and reverse its sign.", "The finest k-mesh has 8,100 points. The directions' energies are summed on it by tetrahedra, which have no smearing but converge more slowly with the k-mesh. The density, the spin and orbital moments and the elements' shares have a Gaussian smearing of 0.1 eV. The PAW data and the cutoff, of 627 eV, are the defaults of the DFT code.", "The remaining notes are on the crystal's structure and ground state.", "The magnetic order is undecided, since the lowest states are too close to rank with confidence."]}, "run_times": {"this_property": ["r²SCAN single point (12 atoms, 300 k-points, spin-polarised): 38 s on 8 vCPUs (Intel Xeon).", "NumPy and SciPy, dipolar sum over the spin density: 6 s on 8 vCPUs (Intel Xeon).", "r²SCAN single point with force-theorem magnetic anisotropy, continued from the converged state, 2 runs (12 atoms, 300 k-points, spin-polarised): 6.7 min (2,400-point k-mesh for the non-self-consistent bands) and 15 min (8,100-point k-mesh for the non-self-consistent bands) on 8 vCPUs (Intel Xeon).", "Together these used 3.0 vCPU-hours."]}}